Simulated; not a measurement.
{"formula": "Sr6ScAl(BO3)6", "space_group": "R-3", "property": "large polarons", "method": {"name": "r²SCAN, by Fröhlich's model and Feynman's solution of it, from the band masses, the Born charges and the vibrations at Γ", "program": "dft", "known_error": "In our tests on six simple semiconductors and halides, the electrons' coupling lay within 20% of the value that follows from measurements in five (listed by Devreese, arXiv:cond-mat/0004497) and was half of it in CuCl (whose measured phonon we took from memory), and holes, edges of d or f bands and compounds of Pb, Bi or Po weren't tested."}, "notes": ["Masses are in electron masses, at the polar phonons' energy from each band edge, and α is the Fröhlich coupling. The model leaves out short-range forces, which can trap a carrier whatever its α.", "Here k is in the reciprocal vectors of the cell that is given.", "The remaining notes are on the crystal's structure and ground state.", "The gap in r²SCAN is typically 20 to 30% too narrow, by our tests."], "caution": "Some of these results are doubtful; see the notes after them.", "values": {"electron_frohlich_coupling": 16.9, "electron_polaron_binding_meV": null, "electron_polaron_mass_m_e": null, "hole_frohlich_coupling": 13.6, "hole_polaron_binding_meV": null, "hole_polaron_mass_m_e": null, "mean_longitudinal_polar_phonon_meV": 60}, "structure": {"cell": {"a": 12.04, "c": 9.002}, "sites": [["Sr", "18f", 0.0401, 0.4727, 0.305], ["Sc", "3a", 0, 0, 0], ["Al", "3b", 0, 0, 0.5], ["B", "18f", 0.056, 0.1864, 0.2388], ["O", "18f", 0.0108, 0.2643, 0.1914], ["O", "18f", 0.0279, 0.8754, 0.1428], ["O", "18f", 0.0439, 0.1501, 0.3862]], "relaxed_in": "r²SCAN", "starting_structure": "a calculated one from the Materials Cloud three-dimensional crystals database, as copied in the data set Massive Atomic Diversity"}, "ground_state": {"method": "r²SCAN", "program": "dft", "energy_above_hull_meV_per_atom": 0, "magnetic_order": "none"}, "notes_on_the_results": {"notes": ["ε∞ is 3.07 and ε₀ is 10.1, and 1/ε∞ − 1/ε₀, as a mean over directions, is 0.226. The longitudinal polar modes that screen most lie between 30 and 167 meV. One mean stands for them only roughly.", "Electrons, at the zone-boundary point k = (0.5, 0, 0.5): the conductivity mass is 42, and α uses ⟨√m⟩² = 22. Summed over the polar modes, α is 16.94, and with a mean phonon of 60 meV the length √(ħ/2mω) is 1.7 Å. The polaron is bound by 2010 meV, and its mass is 60000. By direction and band, the masses run from about 10 to 55 or more, so one mass stands for them only roughly. The polaron's binding and mass count as no value, since so strongly coupled a carrier may well trap itself and hop, which a large polaron's model doesn't describe. Many carriers would lie further from the edge than the band was followed, so the conductivity mass and the polaron's mass are rough.", "Holes, at a point near k = (0.67, −0.56, 0.17): the conductivity mass is 17, and α uses ⟨√m⟩² = 14. Summed over the polar modes, α is 13.57, and with a mean phonon of 60 meV the length √(ħ/2mω) is 2.1 Å. The polaron is bound by 1350 meV, and its mass is 9200. By direction and band, the masses run from about 7.4 to 35 or more, so one mass stands for them only roughly. The polaron's binding and mass count as no value, since so strongly coupled a carrier may well trap itself and hop, which a large polaron's model doesn't describe.", "Each band within 0.12 eV of an edge is calculated out to 0.4 Å⁻¹ from it, and interpolated smoothly between the calculated directions. The conductivity mass is from the carriers' mean squared speed in those bands, by Boltzmann's weights. Their kT is set to two fifths of the phonons' energy, so that a parabolic band's current would be carried at that energy.", "For the coupling and the range of masses, a band is taken as a parabola in each direction, which understates α and the polaron's mass where it flattens further out. Where it doesn't reach the phonons' energy, the parabola is fitted where it comes nearest to that, and is rough. In the coupling, a split-off band counts by its Boltzmann factor at 300 K, or is left out if it's over 0.04 eV away and flat in some direction. A polaron's mass is the conductivity mass times the factor that Feynman's whole solution gives for the ellipsoid that best fits its band."]}, "run_times": {"this_property": ["r²SCAN DFPT Γ-point phonons, permittivity and Born charges with their ground state (32 atoms, 3×3×3 k-mesh, further k-points of its own for the field's response): 55 s on 16 vCPUs (AMD EPYC).", "r²SCAN single point with band energies, 2 runs (32 atoms, 3×3×3 k-mesh): 27 s (bands at 189 k-points) and 35 s (bands at 393 k-points) on 16 vCPUs (AMD EPYC).", "r²SCAN single point with band energies (32 atoms, 3×3×3 k-mesh, bands at 1 k-point): 10 s on 4 vCPUs (AMD EPYC).", "Together these used 32 vCPU-minutes."]}}